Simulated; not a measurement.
{"material": "amorphous SiO₂/largely crystalline HfO₂ with an oxide layer of 50% Mg and 50% Tm, at 3.6×10¹⁴ cations/cm²", "family": "thinner and thicker dipole layers between amorphous silica and largely crystalline hafnia", "design": {"dopant": "Mg", "codopant": "Tm", "share": 50, "cations": 4}, "added_cations_1e14_per_cm2": {"Mg": 1.81, "Tm": 1.81}, "method": "Learned potentials made this structure. NEP89 quenched the two films, and PET-MAD relaxed them, and then, with every mass set to 25 u, melted the middle of the stack at 5000 K, held it at 3200 K for 4.5 ps, cooled it to 1400 K in 9 ps and then to 100 K, and relaxed it. r²SCAN in our DFT code at 500 eV (PAW, Γ point, dipole correction) then relaxed it for up to 12 steps, towards 0.12 eV/Å. Atoms tagged 0 stayed where the potentials put them, and those tagged 2 moved as one body. The undoped stacks' and crystalline oxides' values were calculated beforehand in our DFT code, with the same PAW files. A threshold shift is the vacuum step of a blank, which is the same stack with a layer of HfO₂, less this stack's. The learned potential is poor for open 4f shells, so it melted Lu in place of Tm, and only the DFT relaxation tells the two apart. There Tm is trivalent, with its 4f electrons held in the core, so their levels are left out of the gap. The blank's layer has as many cations as this one. What HSE06 adds to the blank is taken from a blank with eight. No cell was tested for whether bonds still join the silica to the hafnia.", "check_against_measurements": "At this dose the method failed its check. With La, Al and Y, mean shifts from the blank were 0.165 V off, where predicting no shift gives 0.166, though the three came out in the measured order. From the stack with no layer, which wasn't the check's zero, they were 0.05 V off. The measured values were interpolated or scaled from other doses, and the other elements and quantities are unchecked at this one. Measured with Mg alone, in other stacks: −0.2 V (Ritzenthaler et al., ICICDT 2015) and −0.5 V (Sato et al., VLSI Symposium 2008), both at unknown doses. No measured shift was compared for Tm.", "limits": "There is no silicon channel, gate metal or fixed charge, and the layer was put at the interface by hand. The potentials have no explicit long-range electrostatics. PET-MAD's energies favour large dipoles more than r²SCAN's do, so it probably exaggerates differences between layers. The slab's free faces can set its gap. The melt's height is fixed by an assumed volume for each oxide, which the added thickness mostly repeats.", "note": "This is one small glass. Its step scatters from glass to glass by 0.6 to 1.2 V, depending on the layer, so only the mean of many is a prediction. A state's shares are as our DFT code divides it among the atoms, and another division would give other shares.", "caution": "Some of these results are doubtful; see the notes after them.", "zero_of_the_shifts": "The blank only adds HfO₂ to HfO₂, which should shift nothing, yet its vacuum step lies 0.21 ± 0.05 V from that of the stack with no layer, for an unknown cause. So the zero of these shifts is unsure by about that much, and those from the blank were mostly more negative than the measured ones.", "threshold_shift_of_all_cells_V": {"mean": -0.26, "standard_error": 0.084, "cells": 127, "mean_from_the_stack_with_no_layer": -0.047}, "r2SCAN": {"vacuum_step_hafnia_less_silica_eV": 1.058, "slab_gap_eV": 2.728, "highest_filled_state_shares": {"O": 0.95, "Si": 0.0, "Hf": 0.05, "Mg": 0.0, "Tm": 0.0}, "lowest_empty_state_shares": {"O": 0.6, "Si": 0.4, "Hf": 0.0, "Mg": 0.0, "Tm": 0.0}, "threshold_shift_V": -2.76, "largest_force_left_eV_per_angstrom": 0.12, "dopants": {"Mg": {"effective_coordination_number": 3.72, "oxygen_bond_angstrom": 1.976, "share_of_its_oxygens_on_Si": 0.25, "share_of_its_oxygens_on_Hf": 0.88}, "Tm": {"effective_coordination_number": 5.63, "oxygen_bond_angstrom": 2.222, "share_of_its_oxygens_on_Si": 0.42, "share_of_its_oxygens_on_Hf": 0.67}}, "Si_O_Si_bridges": 45, "oxygens_on_one_Si": 5, "O_O_bonds": 0}, "structure_from_the_learned_potentials": {"cell_angstrom": [10.5, 10.5, 27.0], "elements": "O Si Si O O Si Si O O Si O O Si O O O O O Si O O O O O O O O O Si O O Si O O O Si Si O O O Si O O O Si O O Si O O Si Si Si O Si O O O O Si O O Si Si Si O Si Si O O O O O O Hf O Hf Hf O O O O Hf Hf O Hf O O O O O O Hf Hf O O Hf Hf O O Hf O O Hf Hf O O O O Hf Hf O O Hf O O Hf O O O O O Hf O O Hf O Hf O Hf O O O O Hf O O O Hf O O O O Hf O Mg Tm O O Tm Mg O O", "tags": "011101000001011010001111010101010000000011110111101000111001010111011001112211222121221112221211221122122221111211211122121212111222221211221121111111111", "positions_angstrom": [[0.079, 10.281, 7.425], [7.934, 3.72, 12.87], [7.11, 5.608, 10.72], [1.093, 3.747, 9.595], [1.404, 2.57, 7.221], [6.195, 3.322, 8.711], [5.028, 10.358, 6.79], [2.867, 2.865, 5.111], [10.083, 4.404, 7.445], [9.795, 4.608, 5.834], [2.537, 8.238, 8.194], [8.072, 5.064, 11.866], [1.362, 2.436, 5.6], [9.208, 8.213, 11.363], [4.355, 0.112, 10.634], [9.0, 10.304, 5.266], [7.588, 6.913, 9.899], [5.268, 10.115, 8.369], [1.043, 3.939, 8.021], [8.203, 4.44, 5.482], [8.74, 9.106, 8.895], [5.647, 5.984, 11.361], [0.477, 2.531, 11.753], [0.861, 8.963, 10.078], [4.459, 1.349, 6.486], [9.805, 0.616, 12.738], [0.972, 0.906, 5.21], [4.811, 8.007, 9.788], [0.024, 10.211, 5.788], [1.922, 4.693, 12.028], [4.045, 9.175, 6.256], [4.448, 1.735, 10.868], [6.815, 3.069, 7.265], [0.403, 8.743, 5.266], [2.076, 5.134, 7.626], [9.358, 0.05, 8.478], [3.682, 5.298, 7.848], [0.218, 3.483, 5.073], [10.279, 6.094, 5.384], [7.656, 1.917, 5.147], [4.427, 6.61, 10.472], [0.923, 7.214, 12.49], [6.519, 3.905, 13.632], [2.996, 2.479, 10.83], [0.621, 7.326, 6.007], [4.137, 5.406, 9.381], [5.264, 2.312, 9.447], [5.299, 9.546, 9.876], [6.791, 9.396, 10.57], [2.228, 7.192, 5.796], [0.266, 7.774, 11.121], [4.264, 2.882, 5.957], [7.805, 0.562, 6.011], [8.265, 0.832, 7.556], [9.607, 1.548, 11.461], [8.304, 2.539, 11.734], [6.879, 4.483, 9.508], [6.435, 10.212, 6.007], [4.238, 3.925, 7.215], [2.267, 6.238, 12.554], [4.31, 6.599, 7.095], [0.636, 6.647, 9.94], [3.308, 7.849, 6.805], [1.672, 3.404, 11.071], [1.099, 7.84, 8.875], [9.579, 0.945, 9.878], [7.058, 3.302, 5.694], [8.075, 8.437, 10.213], [3.138, 6.883, 11.324], [5.545, 3.432, 5.078], [0.199, 7.421, 7.591], [9.046, 3.559, 14.071], [9.655, 8.938, 16.306], [3.793, 3.54, 14.396], [4.237, 3.701, 20.401], [0.355, 3.704, 21.876], [5.836, 8.889, 17.836], [3.198, 7.159, 16.48], [5.652, 5.456, 19.918], [3.123, 5.451, 20.113], [2.797, 0.2, 21.924], [9.684, 0.218, 18.26], [6.9, 1.95, 21.502], [0.825, 5.222, 17.729], [8.374, 5.451, 20.114], [6.901, 8.949, 21.502], [1.88, 1.442, 15.496], [4.41, 7.161, 18.23], [7.478, 5.332, 16.539], [8.046, 7.199, 21.925], [5.606, 3.704, 21.874], [5.65, 1.954, 19.916], [2.708, 3.317, 16.024], [1.652, 8.948, 21.503], [4.91, 5.974, 15.979], [9.695, 7.348, 18.357], [1.651, 5.45, 21.504], [4.238, 7.201, 20.403], [0.572, 3.509, 15.874], [7.158, 8.671, 16.091], [1.651, 1.95, 21.502], [0.356, 0.204, 21.875], [4.249, 0.144, 14.492], [9.488, 3.701, 20.402], [9.488, 7.202, 20.402], [0.355, 7.205, 21.878], [0.401, 1.954, 19.918], [9.906, 5.718, 16.332], [1.714, 0.239, 17.824], [8.513, 7.179, 16.804], [5.8, 5.548, 17.707], [3.124, 8.95, 20.114], [2.394, 5.306, 16.405], [8.869, 3.826, 16.215], [8.047, 0.199, 21.924], [4.58, 8.813, 16.242], [8.293, 0.046, 16.417], [4.898, 3.784, 18.249], [2.796, 7.198, 21.926], [3.123, 1.952, 20.112], [6.992, 7.214, 18.188], [8.373, 8.951, 20.114], [3.253, 0.029, 16.281], [2.797, 3.7, 21.927], [1.891, 3.358, 18.027], [9.487, 0.202, 20.4], [4.447, 0.088, 18.195], [5.732, 1.915, 17.828], [6.952, 0.13, 17.895], [4.236, 0.201, 20.401], [5.605, 0.205, 21.874], [0.402, 5.455, 19.919], [8.373, 1.952, 20.112], [5.605, 7.204, 21.877], [0.63, 8.954, 17.738], [0.402, 8.954, 19.918], [1.692, 7.132, 17.934], [5.292, 2.026, 12.131], [6.902, 5.45, 21.503], [5.652, 8.954, 19.919], [7.248, 2.711, 16.861], [6.997, 0.593, 14.961], [8.047, 3.7, 21.926], [0.489, 1.861, 17.703], [9.713, 3.66, 18.161], [5.809, 9.538, 14.844], [5.343, 1.987, 14.23], [3.154, 6.335, 13.868], [9.584, 1.583, 16.04], [0.167, 1.954, 14.237], [4.809, 5.156, 14.176], [2.036, 8.844, 16.126], [4.298, 1.958, 16.429]]}, "structure_after_r2SCAN": {"cell_angstrom": [10.5, 10.5, 27.0], "elements": "O Si Si O O Si Si O O Si O O Si O O O O O Si O O O O O O O O O Si O O Si O O O Si Si O O O Si O O O Si O O Si O O Si Si Si O Si O O O O Si O O Si Si Si O Si Si O O O O O O Hf O Hf Hf O O O O Hf Hf O Hf O O O O O O Hf Hf O O Hf Hf O O Hf O O Hf Hf O O O O Hf Hf O O Hf O O Hf O O O O O Hf O O Hf O Hf O Hf O O O O Hf O O O Hf O O O O Hf O Mg Tm O O Tm Mg O O", "tags": "011101000001011010001111010101010000000011110111101000111001010111011001112211222121221112221211221122122221111211211122121212111222221211221121111111111", "positions_angstrom": [[0.079, 10.281, 7.425], [8.008, 3.594, 12.631], [7.135, 5.583, 10.665], [1.108, 3.709, 9.578], [1.404, 2.57, 7.221], [6.188, 3.26, 8.712], [5.028, 10.358, 6.79], [2.867, 2.865, 5.111], [10.083, 4.404, 7.445], [9.795, 4.608, 5.834], [2.537, 8.238, 8.194], [8.159, 5.037, 11.751], [1.362, 2.436, 5.6], [9.175, 8.114, 11.336], [4.248, 0.019, 10.571], [9.0, 10.304, 5.266], [7.575, 6.883, 9.811], [5.268, 10.115, 8.369], [1.043, 3.939, 8.021], [8.203, 4.44, 5.482], [8.732, 9.119, 8.909], [5.682, 5.969, 11.341], [0.537, 2.394, 11.665], [0.844, 8.922, 10.094], [4.459, 1.349, 6.486], [9.735, 0.423, 12.437], [0.972, 0.906, 5.21], [4.79, 7.954, 9.74], [0.024, 10.211, 5.788], [1.904, 4.636, 11.958], [4.045, 9.175, 6.256], [4.457, 1.635, 10.789], [6.815, 3.069, 7.265], [0.403, 8.743, 5.266], [2.076, 5.134, 7.626], [9.358, 0.05, 8.478], [3.682, 5.298, 7.848], [0.218, 3.483, 5.073], [10.279, 6.094, 5.384], [7.656, 1.917, 5.147], [4.437, 6.572, 10.467], [0.912, 7.141, 12.462], [6.587, 3.706, 13.354], [3.048, 2.449, 10.81], [0.621, 7.326, 6.007], [4.131, 5.377, 9.379], [5.211, 2.233, 9.34], [5.265, 9.493, 9.858], [6.754, 9.332, 10.552], [2.228, 7.192, 5.796], [0.241, 7.715, 11.111], [4.264, 2.882, 5.957], [7.805, 0.562, 6.011], [8.265, 0.832, 7.556], [9.634, 1.495, 11.293], [8.354, 2.516, 11.403], [6.835, 4.442, 9.496], [6.435, 10.212, 6.007], [4.238, 3.925, 7.215], [2.243, 6.156, 12.508], [4.31, 6.599, 7.095], [0.64, 6.609, 9.914], [3.308, 7.849, 6.805], [1.703, 3.33, 11.034], [1.103, 7.823, 8.88], [9.707, 0.994, 9.727], [7.058, 3.302, 5.694], [8.053, 8.398, 10.19], [3.151, 6.837, 11.326], [5.545, 3.432, 5.078], [0.199, 7.421, 7.591], [9.138, 3.279, 13.751], [9.737, 8.446, 15.837], [3.88, 3.152, 14.062], [4.278, 3.203, 19.95], [0.396, 3.206, 21.425], [5.895, 8.399, 17.389], [3.253, 6.708, 16.009], [5.694, 4.958, 19.468], [3.164, 4.952, 19.662], [2.838, -0.299, 21.473], [9.744, -0.287, 17.8], [6.942, 1.452, 21.051], [0.889, 4.76, 17.305], [8.415, 4.953, 19.663], [6.943, 8.451, 21.051], [1.981, 1.0, 15.121], [4.473, 6.705, 17.791], [7.539, 4.834, 16.205], [8.087, 6.701, 21.474], [5.647, 3.206, 21.423], [5.691, 1.456, 19.465], [2.843, 2.86, 15.726], [1.693, 8.45, 21.052], [5.034, 5.58, 15.576], [9.755, 6.869, 17.903], [1.692, 4.952, 21.053], [4.279, 6.703, 19.952], [0.688, 3.087, 15.519], [7.225, 8.184, 15.643], [1.692, 1.452, 21.051], [0.397, -0.295, 21.424], [4.389, -0.236, 14.06], [9.53, 3.203, 19.951], [9.529, 6.704, 19.951], [0.396, 6.707, 21.427], [0.442, 1.456, 19.467], [9.965, 5.24, 15.907], [1.79, -0.242, 17.397], [8.564, 6.693, 16.372], [5.842, 5.089, 17.311], [3.165, 8.452, 19.663], [2.53, 4.818, 16.084], [8.899, 3.363, 15.871], [8.088, -0.299, 21.473], [4.646, 8.351, 15.77], [8.397, -0.461, 15.963], [4.913, 3.295, 17.769], [2.837, 6.699, 21.475], [3.164, 1.454, 19.662], [7.058, 6.753, 17.76], [8.414, 8.453, 19.663], [3.334, -0.451, 15.845], [2.838, 3.202, 21.476], [1.94, 2.874, 17.668], [9.528, -0.297, 19.95], [4.513, -0.402, 17.738], [5.798, 1.412, 17.412], [7.018, -0.344, 17.405], [4.278, -0.297, 19.95], [5.646, -0.293, 21.423], [0.444, 4.957, 19.468], [8.415, 1.454, 19.661], [5.646, 6.706, 21.426], [0.69, 8.474, 17.294], [0.443, 8.456, 19.467], [1.737, 6.677, 17.461], [5.475, 1.845, 11.922], [6.943, 4.952, 21.052], [5.693, 8.456, 19.468], [7.169, 2.231, 16.246], [7.154, 0.082, 14.46], [8.088, 3.202, 21.475], [0.566, 1.366, 17.32], [9.743, 3.165, 17.743], [5.904, 9.08, 14.402], [5.561, 1.607, 14.038], [3.148, 6.159, 13.806], [9.625, 1.168, 15.662], [0.308, 1.612, 13.96], [4.888, 4.759, 13.856], [2.094, 8.406, 15.67], [4.39, 1.457, 16.008]]}, "notes_on_the_results": {"known_limit": "Where our DFT code holds a lanthanide's 4f shell in the core, it uses pslibrary's PAW files with an added f projector. That projector was set by agreement with VASP, so a repeat in VASP isn't wholly independent. "}, "run_times": ["melt and quench of 2 cells with the learned potential PET-MAD, 64 runs (153 atoms): 1,889 to 3,567 s each on 4 vCPUs (AMD EPYC, Intel Xeon).", "r²SCAN relaxation in our DFT code, 128 runs (153 atoms): 100 to 646 s each on 16 vCPUs (AMD EPYC, Intel Xeon).", "HSE06 single point in our DFT code, 4 runs (153 atoms): 414 to 759 s each on 16 vCPUs (AMD EPYC)."]}